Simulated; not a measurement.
{"formula": "Cu2MnGeS4", "space_group": "Pmn2_1", "property": "band gap", "method": {"name": "HSE06, without phonons or spin–orbit coupling", "program": "dft", "known_error": "In our tests on 44 magnetic insulators of 3d metals, HSE06 missed the measured gap, mostly an edge of absorption, by 0.7 eV on average, and was usually too wide."}, "notes": ["Whether the gap is direct is judged in the zone of the magnetic cell, which is twice as large as the crystal's primitive cell and folds its bands.", "The remaining notes are on the crystal's structure and ground state.", "r²SCAN can choose the wrong magnetic order, or give one to a crystal that really has none."], "values": {"band_gap_eV": 2.06, "gap_type": "direct", "least_direct_gap_eV": 2.06}, "measured": ["The measured optical gap is 2.21 eV, from a fit that takes the gap as direct, at an unstated temperature, by diffuse reflectance, on a powder, taken here to be of the form with space group Pmn2_1 (Glenn et al., Dalton Transactions, 2021).", "A measured optical gap includes the effect of vibrations, which usually narrow it, by as much as 1 eV in the widest gaps. The exciton's binding lowers it too, and only some calculations include that. It can lie above a calculated one where the gap is indirect or forbidden, or where it is read from a Tauc plot, which depends on the kind of transition that is assumed.", "Measured: band gap 1.9 eV.", "Measured: band gap 2.21 eV."], "structure": {"cell": {"a": 7.569, "b": 6.467, "c": 6.216}, "sites": [["Cu", "4b", 0.2496, 0.1734, 0], ["Mn", "2a", 0, 0.3399, 0.494], ["Ge", "2a", 0, 0.6731, 0.9935], ["S", "2a", 0, 0.343, 0.8823], ["S", "2a", 0, 0.6866, 0.3552], ["S", "4b", 0.2385, 0.8402, 0.8669]], "relaxed_in": "r²SCAN", "starting_structure": "a calculated one from the Materials Project"}, "ground_state": {"method": "r²SCAN", "program": "dft", "energy_above_hull_meV_per_atom": 0, "band_gap_eV": 1.14, "magnetic_order": "antiferromagnetic"}, "run_times": {"this_property": ["HSE06 single point with band energies (32 atoms, 16 k-points, bands at 1 k-point, spin-polarised): 8.7 min on 32 vCPUs (AMD EPYC)."]}}